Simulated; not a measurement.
{"formula": "MnAlSi", "space_group": "I4mm", "property": "piezoelectric response", "method": {"name": "r²SCAN, from the Berry phases and stresses of strained cells, the Born charges and the vibrations at Γ, at 0 K", "program": "dft", "known_error": "In our tests of r²SCAN on three crystals like wurtzite, d₃₃ was 2 to 20% from the measured one, and a soft crystal's coefficients, or those whose electrons' and atoms' parts largely cancel, can be much further off."}, "notes": ["The coefficients are the independent ones of one domain, in Voigt's notation, with x along a and y in the plane of a and b. e is for a held strain, and d for a free crystal.", "The remaining notes are on the crystal's structure and ground state.", "In an intermetallic compound, boride, carbide or silicide of a transition metal, the gap in r²SCAN can be too wide as well as too narrow."], "values": {"largest_longitudinal_e_C_per_m2": 2.07, "largest_longitudinal_d_pC_per_N": 8.3, "largest_shear_d_pC_per_N": 8.9, "size_of_hydrostatic_d_pC_per_N": 4.0, "largest_longitudinal_g_mV_m_per_N": 24.3, "largest_thickness_coupling_k2_percent": 4.1, "largest_shear_thickness_coupling_k2_percent": 3.1, "largest_clamped_film_e31f_C_per_m2": 1.6, "largest_harvesting_figure_GPa": 7.0, "e_C_per_m2": {"e15": 0.82, "e31": -0.03, "e33": -2.07}, "d_pC_per_N": {"d15": 3.9, "d31": 2.1, "d33": -8.3}, "elastic_constants_GPa": {"C11": 344, "C12": 111, "C13": 121, "C33": 310, "C44": 209, "C66": 171}}, "structure": {"cell": {"a": 2.998, "c": 7.924}, "sites": [["Mn", "2a", 0, 0, 0], ["Al", "2a", 0, 0, 0.3272], ["Si", "2a", 0, 0, 0.6419]], "relaxed_in": "r²SCAN", "starting_structure": "a calculated one from the Alexandria database"}, "ground_state": {"method": "r²SCAN", "program": "dft", "energy_above_hull_meV_per_atom": 29, "magnetic_order": "none"}, "notes_on_the_results": {"notes": ["The longitudinal e is largest in size along c, at −2.07 C/m². Of that, +0.44 comes from the electrons with the atoms held, and −2.51 from the atoms' shifts, which follow the vibration at 319 cm⁻¹ (50% Mn, 26% Si and 24% Al, by kinetic energy).", "A plate's most nearly longitudinal thickness vibration has a coupling k² of up to 4.1%, with the plate's normal along c. Along it, the static permittivity with the cell held is 36.8, and the stiffness against stretching is 310 GPa. A shear thickness vibration's k² is up to 3.1%, with the normal along (x, y, z) = (0.46, 0.00, 0.89).", "In a film that its substrate holds in the plane, the transverse coefficient e₃₁,f, which is the charge on its faces for a stretch in the plane, is up to 1.60 C/m² in size, with the film's normal along (x, y, z) = (0.56, 0.56, 0.61). The harvesting figure e₃₁,f²/ε is up to 7.0 GPa, with the normal along (x, y, z) = (0.56, 0.56, 0.61), where the film's relative permittivity is 41.0.", "In size, the largest longitudinal d is 8.3 pC/N, along c. The largest voltage coefficient g of a plate with electrodes on its faces, which is d over the free crystal's permittivity, both along its normal, is 24.3 mV m/N, along c. The largest shear coefficient of any cut is 8.9 pC/N in size, with the field along any direction 32° from c, and the shear in a plane that contains the field. The hydrostatic coefficient, which is the polarisation that an equal pressure on all sides gives, is 4.0 pC/N in size. For a field along the polar axis, in whichever sense gives the larger result, the least of the three principal strain coefficients is −2.1 pC/N.", "The remaining notes are on the crystal's structure and ground state.", "The crystal lies 29 meV per atom above another structure of this formula, one from our own calculations in space group P4/nmm."]}, "run_times": {"this_property": ["r²SCAN DFPT Γ-point phonons, permittivity and Born charges with their ground state (3 atoms, 800 k-points, 1,600-point k-mesh for the field's response in a reduced basis): 3.0 min on 4 vCPUs (Intel Xeon).", "r²SCAN single point with Berry-phase polarisation, 5 runs (3 atoms, 11×11×11 k-mesh): 8 to 17 s each on 4 vCPUs, summing to 67 s.", "Together these used 16 vCPU-minutes."]}}